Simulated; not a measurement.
{"formula": "GeNb2O6", "space_group": "R3", "property": "electric field gradients and quadrupole couplings", "method": {"name": "r²SCAN", "program": "dft", "known_error": "In our tests on 74 crystals, 83 quadrupole couplings of various elements lay typically 10% from the measured ones, and within 25% four times in five, though small ones can be far off."}, "notes": ["The gradients are for atoms at rest. Vzz is the tensor's principal value of largest size. A coupling is the size of eQVzz/h, for the isotope's tabulated quadrupole moment Q (Stone, IAEA, INDC(NDS)-0833, 2021). A site's number counts its element's sites in the structure's order.", "The remaining notes are on the crystal's structure and ground state.", "The gap in r²SCAN is typically 20 to 30% too narrow, by our tests."], "caution": "Some of these results are doubtful; see the notes after them.", "structure": {"cell": {"a": 10.488, "c": 11.602}, "sites": [["Ge", "3a", 0, 0, 0], ["Ge", "3a", 0, 0, 0.2357], ["Ge", "3a", 0, 0, 0.5684], ["Nb", "9b", 0.0031, 0.657, 0.8131], ["Nb", "9b", 0.017, 0.3392, 0.1092], ["O", "9b", 0.0214, 0.5107, 0.428], ["O", "9b", 0.0514, 0.6772, 0.9641], ["O", "9b", 0.0508, 0.3797, 0.9576], ["O", "9b", 0.0836, 0.1675, 0.113], ["O", "9b", 0.1814, 0.3651, 0.4883], ["O", "9b", 0.194, 0.0979, 0.4863]], "relaxed_in": "r²SCAN", "starting_structure": "a guess, made by putting other elements into another crystal's structure, and relaxing or resizing it with learned potentials"}, "values": {"sites": {"Ge1": {"Vzz_1e21_V_per_m2": -17.1, "asymmetry": 0.0, "isotope": "73Ge", "quadrupole_coupling_size_MHz": 81.0, "highest_NQR_line_MHz": 13.5}, "Ge2": {"Vzz_1e21_V_per_m2": -14.9, "asymmetry": 0.0, "isotope": "73Ge", "quadrupole_coupling_size_MHz": 70.5, "highest_NQR_line_MHz": 11.7}, "Ge3": {"Vzz_1e21_V_per_m2": -9.41, "asymmetry": 0.0, "isotope": "73Ge", "quadrupole_coupling_size_MHz": 44.6, "highest_NQR_line_MHz": 7.43}, "Nb1": {"Vzz_1e21_V_per_m2": 9.18, "asymmetry": 0.38, "Vzz_axis": "at 87° to its shortest bond (to O)", "isotope": "93Nb", "quadrupole_coupling_size_MHz": 71.0, "highest_NQR_line_MHz": 11.7}, "Nb2": {"Vzz_1e21_V_per_m2": 9.35, "asymmetry": 0.38, "Vzz_axis": "at right angles to c", "isotope": "93Nb", "quadrupole_coupling_size_MHz": 72.4, "highest_NQR_line_MHz": 11.9}, "O1": {"Vzz_1e21_V_per_m2": -2.87, "asymmetry": 0.15, "isotope": "17O", "quadrupole_coupling_size_MHz": 1.77, "highest_NQR_line_MHz": 0.53}, "O2": {"Vzz_1e21_V_per_m2": 1.87, "asymmetry": 0.82, "isotope": "17O", "quadrupole_coupling_size_MHz": 1.16, "highest_NQR_line_MHz": 0.314}, "O3": {"Vzz_1e21_V_per_m2": 1.5, "asymmetry": 0.98, "isotope": "17O", "quadrupole_coupling_size_MHz": 0.926, "highest_NQR_line_MHz": 0.246}, "O4": {"Vzz_1e21_V_per_m2": -4.51, "asymmetry": 0.86, "isotope": "17O", "quadrupole_coupling_size_MHz": 2.79, "highest_NQR_line_MHz": 0.755}, "O5": {"Vzz_1e21_V_per_m2": -2.68, "asymmetry": 0.17, "isotope": "17O", "quadrupole_coupling_size_MHz": 1.66, "highest_NQR_line_MHz": 0.494}, "O6": {"Vzz_1e21_V_per_m2": 7.54, "asymmetry": 0.69, "isotope": "17O", "quadrupole_coupling_size_MHz": 4.67, "highest_NQR_line_MHz": 1.3}}}, "ground_state": {"method": "r²SCAN", "program": "dft", "energy_above_hull_meV_per_atom": 72, "magnetic_order": "none"}, "notes_on_the_results": {"notes": ["By Löwdin's projections, Nb1's d orbitals hold 3.02 electrons, and dxy + dx²−y² − (dxz + dyz)/2 − dz² is +0.10, with z along the axis of Vzz; Nb2's d orbitals hold 3.02 electrons, and dxy + dx²−y² − (dxz + dyz)/2 − dz² is +0.09, with z along the axis of Vzz. These counts move charge from anions to cations, so they compare only between sites with like neighbours, and to about 0.03 electron. A positive imbalance makes Vzz more positive, but uneven p orbitals, which aren't counted, often outweigh it.", "Where the asymmetry is near 1, Vzz's sign and axis say little.", "The remaining notes are on the crystal's structure and ground state.", "Another structure of this formula, one built by analogy with a form of SnNb₂O₆, in space group Cc, lies 55 meV per atom below the crystal."]}, "run_times": {"this_property": ["r²SCAN single point with electric field gradients (27 atoms, 112 k-points): 17 s on 16 vCPUs (AMD EPYC).", "r²SCAN single point (27 atoms, 112 k-points): 18 s on 16 vCPUs (AMD EPYC).", "Together these used 9.3 vCPU-minutes."]}}